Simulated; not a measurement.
{"series": "Loss of AsH3 from MCl5(AsH3) as a neutral molecule, in the gas", "what_changes": "the central atom, M", "about": "These values are gathered from the members' own records, and the series may have further members that aren't given here. A pair of members is compared in the methods that have both. The methods disagree on it if two put it in opposite orders, each by more than any stated margin, and it's otherwise too close to tell if one is within that margin. Signs are counted likewise. A percentage is null where the mean size is within the margin. Agreement between methods doesn't show that they're right.", "quantities": [{"quantity": "the reaction's enthalpy at 298 K, in kJ/mol", "methods_and_checks": ["Single points, in Gaussian bases, on PBE0-D3(BJ) structures, with shared vibrational and spin–orbit terms. CCSD(T) is in a triple-zeta basis, with MP2's correction to quadruple zeta. A member may never have been made. The check that follows covers only the members that are marked as within it. On 25 measured binding enthalpies of neutral ligands (mostly CO on transition metals, and amines and ethers on group 13), ωB97M-V is off by a mean of 13 kJ/mol (12%), and misses the marks that were set beforehand."], "members": [{"member": "NbCl5(AsH3)", "ωB97M-V": 40.7, "PBE0-D3(BJ)": 46.0, "r²SCAN-D4": 35.7, "ωB97M(2)": 47.5, "CCSD(T)": 43.4}, {"member": "TaCl5(AsH3)", "ωB97M-V": 45.0, "PBE0-D3(BJ)": 49.9, "r²SCAN-D4": 39.3, "ωB97M(2)": 51.9, "CCSD(T)": 46.4}, {"member": "MoCl5(AsH3)", "note": "It's within the check.", "ωB97M-V": 41.8, "PBE0-D3(BJ)": 48.6, "r²SCAN-D4": 35.6, "ωB97M(2)": 51.6, "CCSD(T)": 46.8}, {"member": "WCl5(AsH3)", "note": "It's within the check. WCl5 has a degenerate ground state, whose spin–orbit lowering (about 13 kJ/mol to first order) is treated only roughly, and may be missed in part or wholly. Every method shares that error.", "ωB97M-V": 46.1, "PBE0-D3(BJ)": 53.8, "r²SCAN-D4": 43.1, "ωB97M(2)": 55.7, "CCSD(T)": 48.7}], "agreement": {"margin": 4.0, "all methods": {"on_each_member's_sign": {"agree": 4, "disagree": 0}, "on_each_pair's_order": {"agree": 1, "disagree": 0, "too_close_to_tell": 5}}, "PBE0-D3(BJ) against ωB97M-V": {"on_each_member's_sign": {"agree": 4, "disagree": 0}, "on_each_pair's_order": {"agree": 2, "disagree": 0, "too_close_to_tell": 4}, "mean_difference": 6.17, "mean_absolute_difference_as_percent_of_the_mean_size": 14.2, "mean_absolute_difference_in_changes_between_members_as_percent_of_their_mean_size": null}, "r²SCAN-D4 against ωB97M-V": {"on_each_member's_sign": {"agree": 4, "disagree": 0}, "on_each_pair's_order": {"agree": 2, "disagree": 0, "too_close_to_tell": 4}, "mean_difference": -4.97, "mean_absolute_difference_as_percent_of_the_mean_size": 11.5, "mean_absolute_difference_in_changes_between_members_as_percent_of_their_mean_size": null}, "ωB97M(2) against ωB97M-V": {"on_each_member's_sign": {"agree": 4, "disagree": 0}, "on_each_pair's_order": {"agree": 3, "disagree": 0, "too_close_to_tell": 3}, "mean_difference": 8.28, "mean_absolute_difference_as_percent_of_the_mean_size": 19.1, "mean_absolute_difference_in_changes_between_members_as_percent_of_their_mean_size": null}, "CCSD(T) against ωB97M-V": {"on_each_member's_sign": {"agree": 4, "disagree": 0}, "on_each_pair's_order": {"agree": 1, "disagree": 0, "too_close_to_tell": 5}, "mean_difference": 2.92, "mean_absolute_difference_as_percent_of_the_mean_size": 6.7, "mean_absolute_difference_in_changes_between_members_as_percent_of_their_mean_size": null}}}, {"quantity": "the length of the bond that breaks, in Å", "methods_and_checks": ["Relaxed in PBE0-D3(BJ), in the DFT code. On 33 measured gas-phase bond lengths, PBE0-D3(BJ) is off by a mean of 0.009 Å (0.5%), and passes the marks that were set beforehand."], "members": [{"member": "NbCl5(AsH3)", "PBE0-D3(BJ)": 2.823}, {"member": "TaCl5(AsH3)", "PBE0-D3(BJ)": 2.816}, {"member": "MoCl5(AsH3)", "PBE0-D3(BJ)": 2.71}, {"member": "WCl5(AsH3)", "PBE0-D3(BJ)": 2.687}]}]}